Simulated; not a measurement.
{"formula": "LaMgAu2Ga", "space_group": "I-4m2", "property": "plasma frequency and Fermi velocity", "method": {"name": "r²SCAN", "program": "The DFT code and BoltzTraP2 26.3.1", "known_error": "In our tests on 28 metals, its plasma frequencies missed the measured ones by 13% in the median and were mostly too high, most of all in the magnets Fe and FeSn, at 1.7 and 2.6 times the measured."}, "notes": ["BoltzTraP2 interpolated the bands from 180 irreducible k-points. The sums over the Fermi surface are at 300 K, without spin–orbit coupling. The plasma frequency is Drude's, unscreened. All electrons are taken to have one mean free path λ, which isn't calculated. Correlations that make electrons heavier are left out."], "structure": {"cell": {"a": 4.226, "c": 12.279}, "sites": [["La", "2a", 0, 0, 0], ["Mg", "2c", 0, 0.5, 0.25], ["Au", "4e", 0, 0, 0.3861], ["Ga", "2d", 0, 0.5, 0.75]], "relaxed_in": "r²SCAN", "starting_structure": "a calculated one from the Alexandria database"}, "values": {"plasma_frequency_eV": 5.1, "rms_fermi_velocity_1e5_m_per_s": 6.08, "resistivity_times_mean_free_path_1e-16_ohm_m2": 11.9, "lowest_plasma_frequency_eV": 4.33, "highest_plasma_frequency_eV": 5.45, "resistivity_times_mean_free_path_along_best_axis_1e-16_ohm_m2": 10.2, "resistivity_times_mean_free_path_along_worst_axis_1e-16_ohm_m2": 18.0}, "ground_state": {"method": "r²SCAN", "program": "dft", "energy_above_hull_meV_per_atom": 63, "magnetic_order": "none"}, "notes_on_the_results": {"notes": ["The plasma frequency is 5.45 eV in the ab plane and 4.33 along c, with a root mean square of 5.10. On their own k-mesh, these sums have 0.59 states per eV and atom at the Fermi level.", "The resistivity times λ is 10.2 × 10⁻¹⁶ Ω m² in the ab plane and 18.0 along c, with a harmonic mean of 11.9."]}, "run_times": {"this_property": ["r²SCAN single point with band energies, 3 runs (5 atoms, 400 k-points): from 36 s (bands at 87 k-points) to 64 s (bands at 320 k-points) on 4 vCPUs (Intel Xeon), summing to 2.5 min.", "BoltzTraP2, band interpolation and Boltzmann transport, 2 runs (5 atoms, 5 bands): 7 s (87 irreducible k-points) and 8 s (180 irreducible k-points) on 4 vCPUs (AMD EPYC).", "Together these used 11 vCPU-minutes."]}}